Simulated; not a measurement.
{"formula": "HfO2", "space_group": "Pca2_1", "property": "point defect", "of": {"defect": "Si on Hf's site"}, "method": {"name": "HSE06 supercell at one k-point, with the atoms relaxed from where r²SCAN left them after a search in PBEsol, and corrected for its size, with r²SCAN's changes of energy in a larger supercell of 192 atoms", "program": "VASP 6.6.1, with our DFT code for the band gap and the permittivities, and pydefect 0.10.1 for the correction", "known_error": "This sort of defect wasn't checked systematically, but donors' levels deeper than 0.1 eV were 0.3 eV from measured ones on average, and anion vacancies' 0.5 eV; those tests had no larger supercell and no relaxation in the hybrid. This method failed a later check on impurities of many sorts, though it would have passed without the cases in Ge. It missed 11 of 52 measured levels, and we allowed at most a fifth. With each missed one put at a band edge, it was off by 17% of the gap on average, and a guess of mid-gap by 24%. That leaves out 54 more, which it hadn't settled or hadn't been run for. Of the 33 in hosts other than Ge it missed 2, and was off by 9%, against that guess's 24%."}, "notes": ["Charges from +4 to −2 were calculated, in a supercell of 96 atoms whose images lie 10.5 Å apart. There, at one mean-value k-point, away from Γ, VASP relaxed 70 defect structures with PBEsol, and then, with r²SCAN, the best at each charge that the defect held. A relaxation stops, often at its first step in the second functional, once it is predicted to gain under 4 meV more in the first or 8 meV in the second, and that gain is counted. One that runs out of steps may have up to 50 meV left. The size correction (after Kumagai and Oba) uses a static permittivity of 19 to 24 by axis.", "VASP then relaxed the perfect cell and seven of the defect's structures in HSE06, on the same lattice. The perfect cell's atoms moved by up to 0.01 Å, which gained 0.02 eV, and the defect's structures were given the same moves beforehand. The valence-band top is the perfect cell's highest level, moved by r²SCAN's step from its k-point to the true top, and the gap of 6.1 eV is HSE06's by our DFT code. These values leave out spin–orbit coupling, which narrows the ground state's gap by 0.05 eV.", "The remaining notes are on the crystal's structure and ground state.", "The gap in r²SCAN is typically 20 to 30% too narrow, by our tests."], "caution": "Some of these results are doubtful; see the notes after them.", "structure": {"cell": {"a": 5.247, "b": 5.031, "c": 5.06}, "sites": [["Hf", "4a", 0.0325, 0.233, 0], ["O", "4a", 0.133, 0.43, 0.3602], ["O", "4a", 0.2321, 0.9611, 0.7499]], "relaxed_in": "r²SCAN", "starting_structure": "a calculated one from the Materials Project"}, "values": {"host_band_gap_eV": 6.08, "stable_charges": null, "transition_levels": [{"charges": "+4/+2", "above_valence_band_eV": null, "below_conduction_band_eV": null}, {"charges": "+2/0", "above_valence_band_eV": null, "below_conduction_band_eV": null}, {"charges": "0/-1", "above_valence_band_eV": 4.85, "below_conduction_band_eV": 1.23}, {"charges": "-1/-2", "above_valence_band_eV": 4.97, "below_conduction_band_eV": 1.12}], "capture_of_a_carrier": {"charge_before": -1, "captures": "hole", "zero_phonon_line_eV": 4.85, "relaxation_energy_eV": 2.22, "mean_phonon_energy_meV": 50, "huang_rhys_factor": 44.9, "classical_barrier_to_nonradiative_capture_eV": 0.78, "emission_peak_if_radiative_eV": 2.63, "emission_width_at_300_K_eV": 0.91}}, "ground_state": {"method": "r²SCAN", "program": "our DFT code", "energy_above_hull_meV_per_atom": 20, "magnetic_order": "none"}, "notes_on_the_results": {"notes": ["The study in r²SCAN has these doubts. At a charge of +1, but for the move of the valence-band top to HSE06's, holes are bound hardly more deeply than in the perfect crystal, if at all, and may lie on the host. So that charge isn't counted. Whether a charge more positive than 0 is stable isn't known, since that turns on an energy that this method can't give. The hybrid started only from its structures, so a level beside a charge of +1 isn't settled here either.", "With r²SCAN, VASP also relaxed the states that are stable or nearly so in a larger supercell, of 192 atoms whose images lie 14.3 Å apart, and corrected them likewise. That changed their energies by +0.19 eV at +4, 0.00 eV at +3, +0.03 eV at +2, +0.05 eV at +1, +0.06 eV at 0, −0.01 eV at −1 and −0.04 eV at −2. HSE06 wasn't run in that cell, and its energies at those charges are given the same changes.", "As the Fermi level rises through the gap, the defect's charge seems to go from +4 to +2, then 0, then −1, then −2. (+4/+2) isn't settled, and came out 0.74 eV above the valence-band top and 5.34 eV below the conduction-band bottom. It takes more than one electron at once (negative U), and there the charge +3 lies 0.24 eV higher. (+2/0) isn't settled, and came out 1.06 eV above the valence-band top and 5.02 eV below the conduction-band bottom. It takes more than one electron at once (negative U), and there the charge +1 lies 0.11 eV higher. (0/−1) lies 4.85 eV above the valence-band top and 1.23 eV below the conduction-band bottom. (−1/−2) lies 4.97 eV above the valence-band top and 1.12 eV below the conduction-band bottom.", "Counting from the valence-band top, the study from r²SCAN's energies, in the same gap, has (+4/+3) at 0.53 eV; (+3/+2) at 0.55 eV; (+2/+1) at 0.92 eV; (+1/0) at 0.98 eV; (0/−1) at 4.74 eV; (−1/−2) at 4.99 eV. Not all of that study's levels are settled.", "At a charge of 0, it has 6 O at 1.76 to 2.14 Å, where Hf had 7 O at 2.03 to 2.25 Å, and lies 0.3 Å off the site. At a charge of −1, with one unpaired electron and 56% of the atoms' spin on one Si, it has 3 O at 1.68 to 1.72 Å, where Hf had 7 O at 2.03 to 2.25 Å, and lies 0.6 Å off the site. At a charge of −2, it has 3 O at 1.76 to 1.85 Å, where Hf had 7 O at 2.03 to 2.25 Å, and lies 0.5 Å off the site. At a charge of +2, it has 6 O at 1.72 to 1.98 Å, where Hf had 7 O at 2.03 to 2.25 Å, and lies 0.4 Å off the site, and one O atom has moved 1.4 Å off its site. At a charge of +4, it has 5 O at 1.66 to 1.88 Å, where Hf had 7 O at 2.03 to 2.25 Å, and lies 0.5 Å off the site, and 2 O atoms have moved 1.0 to 1.3 Å off their sites.", "The defect's own relaxation in HSE06 gained 0.07 eV at +4, 0.07 eV at +3, 0.05 eV at +2, 0.05 eV at +1, 0.02 eV at 0, 0.04 eV at −1 and 0.02 eV at −2.", "At a charge of −1 the defect can capture a hole from the valence-band top, which frees 4.85 eV. The atoms then move, by 7.5 amu^½ Å in mass-weighted distance, and give 2.22 eV to phonons, so the emission peaks at 2.63 eV. Of that relaxation, 0.33 eV is the correction for the cell's size, mostly for the ions' polarisation beyond it. The motion and its forces are only those within the cell. By the forces that set off that motion, the phonons' mean energy is 50 meV, and so the Huang–Rhys factor is 45. That makes the band 0.78 eV wide at half its height in the cold, and 0.91 eV at 300 K. The two states' parabolas cross 0.78 eV up, which is the classical barrier to capture without light. Any error in HSE06's gap passes into these energies. Stiff modes rule the phonons' mean energy, so the Huang–Rhys factor is a lower bound. In our one test, HSE06 put the emission of C in GaN 0.6 eV too low.", "An electron that might trap itself beside it wasn't sought. This Si has no valence electron left to give once the defect's charge is 0, so at +2 and +4 the further holes are on the host's atoms, some of which may have formed a new bond. Only the nearest neighbours are listed, so longer bonds may be left out.", "The charge −1 is stable by only 0.06 eV, which is within this method's error, so it may not be stable at all. HSE06 often makes so wide a gap too narrow, by a few tenths of an eV or, in the widest, by over 2 eV, so levels may lie further from one edge or both than is given, and one just inside the true gap may be missed.", "The remaining notes are on the crystal's structure and ground state.", "The crystal lies 20 meV per atom above another structure of this formula, a measured one (COD 1528988) in space group P2_1/c."]}, "run_times": {"this_property": ["Our DFT code, r²SCAN single point (12 atoms, 96 k-points): 13 s on 4 vCPUs (AMD EPYC).", "Our DFT code, HSE06 single point with band energies (12 atoms, 36 k-points, bands at 10 k-points): 60 s on 16 vCPUs (AMD EPYC).", "Our DFT code, r²SCAN single point with band energies (12 atoms, 128 k-points, bands at 4 k-points): 17 s on 4 vCPUs (AMD EPYC).", "Our DFT code, r²SCAN DFPT Γ-point phonons, permittivity and Born charges with their ground state (12 atoms, 96 k-points, further k-points of its own for the field's response): 32 s on 16 vCPUs (AMD EPYC).", "pydefect, finite-size charge corrections, 87 runs: 2 to 4 s each on 4 vCPUs, summing to 4.2 min.", "Its runs, timed or not, include those on the perfect crystal, and the semilocal search for the defect's structures."]}}